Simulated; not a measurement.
{"fragment": "HCN", "formula": "CHN", "face": "HfN(100)", "about": "Part of a network of reactions for the thermal atomic layer deposition of HfN on itself. The slab was cut from the crystal at rev-vdW-DF2's lattice (a = 4.529 Å), and is 6.9 Å thick, with its lowest 50% of atoms held and Hf and N outermost. In rev-vdW-DF2 it had the lowest surface energy of 6 endings with the film's own formula, of 6 low-index faces that aren't polar, each in its smallest cell. In rev-vdW-DF2's tests of this slab with Cl, CO and an adatom, a finer k-mesh than the energies' moved an energy of adsorption by up to 0.02 eV (1.1%), a wider cell (where the site was the same) by 0.01 eV (0.6%), and more held layers by 0.07 eV (3.0%), where the percentages are of those energies' mean size. Its low work function can bring the program's warning of density in the vacuum, but 7.5 Å more vacuum moved the energies of NH₃, NH₂ and Br by at most 0.001 eV (0.1% of their binding). Vibrations are taken on a rigid slab, so by the reduced mass the stretch of a bond to one of its N, other than H's, can be a quarter or more too low.", "method": "Plane-wave PAW DFT. rev-vdW-DF2 made the structures and vibrations, from starts that learned potentials proposed, and r²SCAN+rVV10, optB88-vdW and RPBE are single points on those structures. optB88-vdW is close kin to rev-vdW-DF2, so their agreement shows little, and RPBE has no dispersion, so it binds large fragments too weakly. A star marks what is adsorbed. Each fragment is alone in its cell on a clean face, where a film that grows is crowded and rough. Energies are electronic, with no zero-point energy unless they say so. The slab is Hf40N40, with its lowest 40 atoms held, in a cell of 1.03 nm² by 22.5 Å, with a dipole correction. Its k-mesh is 2×2 shifted for structures and 3×3 for energies, which are extrapolated from a Gaussian smearing of 0.2 eV. Each energy had a search for lower electronic states. rev-vdW-DF2's also tested for a magnet, and the other methods have spin only where it found one. Free molecules and solids were relaxed in rev-vdW-DF2 too, in cells and meshes of their own, and each method has one cutoff for them and the slab. Atoms count as bonded within 1.22 times the sum of their covalent radii plus 0.1 Å, and hollows of different stacking aren't told apart. Wavenumbers are with the slab held still, so by the reduced mass the stretch of a bond to one of its atoms is too low, by up to about half where that atom is much the lighter.", "search": "The learned potential PET-MAD relaxed 40 starts, which were made by docking it at random sites. It then tried 16 changes to the lowest. Another learned potential relaxed 96 more starts. DFT relaxed 2 of the proposed structures.", "known_errors": ["Against 9 binding energies of H, O and small molecules on Ru, Rh and Ir, derived from measurements, the mean absolute error was 0.33 eV (29% of the mean size) in rev-vdW-DF2, 0.49 (43%) in r²SCAN+rVV10, 0.33 (29%) in optB88-vdW and 0.29 (25%) in RPBE. In rev-vdW-DF2, all of them were too strong. RPBE's error is mostly that of NH₃ and two alkanes, which it binds too weakly or not at all. In rev-vdW-DF2, 7 differences between them of over 0.2 eV (0.61 on average) were 25% off, and 100% had the right sign. So rev-vdW-DF2 missed our pass mark (0.2 eV and 25%, with differences under 50% off and 85% right in sign). Trends between faces are barely tested. No measured case had a halogen, a precursor or a large ligand, or was on Mo or a compound.", "A random 75 early fragments were searched again, about three times as hard and from another seed. In rev-vdW-DF2 that found a state over 0.1 eV lower (3% of a mean formation energy) in 6 of them, by at most 0.8 eV. The larger ones among them had had about 50 to 65 starts on PET-MAD, where later ones have 112."], "adsorption_energy_eV": {"reaction": "HCN(g) → HCN*", "rev-vdW-DF2": -1.82, "r²SCAN+rVV10": -2.22, "optB88-vdW": -1.94, "RPBE": -1.29, "range": "0.93 eV, 51% of their mean size (0.40 eV without RPBE)", "signs": "agree"}, "formation_energy_eV": {"reaction": "CH4(g) + NH3(g) → HCN* + 3 H2(g)", "rev-vdW-DF2": 1.4, "r²SCAN+rVV10": 1.37, "optB88-vdW": 1.16, "RPBE": 1.91, "range": "0.75 eV, 51% of their mean size (0.24 eV without RPBE)", "signs": "agree"}, "desorption": {"about": "Whole, by detailed balance with an ideal gas, assuming that every collision sticks with no barrier, on 15 sites a nm². It may react sooner. The adsorbate's atoms vibrate harmonically on a rigid slab, with imaginary modes and those under 50 cm⁻¹ raised to that, which understates the entropy of what is loosely bound.", "°C": [200, 300, 400], "rev-vdW-DF2_zero_point_change_on_adsorbing_eV": 0.05, "free_energy_of_adsorption_at_10_Pa_eV": {"rev-vdW-DF2": [-0.6, -0.35, -0.1], "r²SCAN+rVV10": [-1.0, -0.75, -0.5], "optB88-vdW": [-0.72, -0.47, -0.22], "RPBE": [-0.07, 0.18, 0.43]}, "log10_rate_constant_per_s": {"rev-vdW-DF2": [-2.2, 1.1, 3.4], "r²SCAN+rVV10": [-6.5, -2.4, 0.4], "optB88-vdW": [-3.5, 0.0, 2.5], "RPBE": [3.5, 5.7, 7.3], "range": [10.0, 8.1, 6.9], "range_without_RPBE": [4.3, 3.5, 3.0]}}, "in_rev-vdW-DF2": {"bonded": "C to 1 Hf; N to 2 Hf", "bonds_to_the_slab_Å": {"C1–Hf(s)": [2.24], "N3–Hf(s)": [2.12, 2.4]}, "own_bonds_Å": {"C1–H2": 1.11, "C1–N3": 1.27}, "bader_charge_e": -1.08, "bader_charges_e": {"C1": 0.25, "H2": 0.03, "N3": -1.35}, "work_function_eV": {"clean": 2.87, "with_it": 3.14}, "d_band_centre_of_the_bonded_atoms_when_clean_eV": 1.44, "largest_move_of_a_slab_atom_Å": 0.36, "wavenumbers_cm-1": "148 232 335 405 473 685 1092 1511 2874", "structure_Å": "C1 0.00 0.00 2.35; H2 -0.05 0.12 3.45; N3 0.36 -1.09 1.80; Hf(s) -0.20 0.61 0.20; Hf(s) 0.75 -2.25 0.06"}, "run_times": ["a search for a fragment's poses with the learned potential PET-MAD (83 atoms): 132 s on 16 vCPUs (AMD EPYC).", "relaxations with a learned potential, and not DFT (83 atoms): 15 s on one shared H100.", "rev-vdW-DF2 relaxation of a slab, 3 runs (80 to 83 atoms): 41 to 319 s each on 16 vCPUs (AMD EPYC, Intel Xeon).", "rev-vdW-DF2 single point on a slab, with a search for lower electronic states, 3 runs (80 to 83 atoms): 29 to 523 s each on 16 vCPUs (AMD EPYC).", "r²SCAN+rVV10 single point on a slab, with a search for lower electronic states, 2 runs (80 to 83 atoms): 197 to 399 s each on 16 vCPUs (AMD EPYC, Intel Xeon).", "optB88-vdW single point on a slab, with a search for lower electronic states, 2 runs (80 to 83 atoms): 115 to 164 s each on 16 vCPUs (Intel Xeon).", "RPBE single point on a slab, with a search for lower electronic states, 2 runs (80 to 83 atoms): 51 to 103 s each on 16 vCPUs (AMD EPYC).", "rev-vdW-DF2 force constants of an adsorbate by finite differences in the DFT code (83 atoms): 619 s on 16 vCPUs (Intel Xeon)."]}